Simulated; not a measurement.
{"formula": "LiTiSi2O6", "space_group": "C2/c", "property": "electric field gradients and quadrupole couplings", "method": {"name": "r²SCAN+U (U = 1.4 eV on Ti)", "program": "dft", "known_error": "In our tests on 74 crystals, none a known magnet or with a U, 83 quadrupole couplings lay typically 10% from the measured ones, but small ones can be far off, and in four salts with nearly degenerate d orbitals Fe's Mössbauer splittings were mostly 1.6 to 3 times too large."}, "notes": ["The gradients are for atoms at rest. Vzz is the tensor's principal value of largest size. A coupling is the size of eQVzz/h, for the isotope's tabulated quadrupole moment Q (Stone, IAEA, INDC(NDS)-0833, 2021). A site's number counts its element's sites in the structure's order.", "The gradients are those of the magnetic state, whose order, uneven filling of the orbitals or slight distortion can give a site a gradient or an asymmetry that the structure's symmetry forbids. Where it makes a site's atoms differ, the largest is given. An NQR line leaves out the hyperfine field of that order, which would split it.", "The remaining notes are on the crystal's structure and ground state.", "The measured crystal that matches it was made under high pressure, and may be only metastable at normal pressure.", "r²SCAN+U can choose the wrong magnetic order, or give one to a crystal that really has none.", "A U can give moments to a compound with one d electron that really has none, as it does the metal SrVO₃, and VO₂, whose ions really pair."], "caution": "The crystal's structure or ground state is in some doubt; see the notes after the results.", "structure": {"cell": {"a": 9.617, "b": 8.879, "c": 5.335, "beta": 109.93}, "sites": [["Li", "4e", 0, 0.2503, 0.25], ["Ti", "4e", 0, 0.5987, 0.25], ["Si", "8f", 0.1992, 0.088, 0.7266], ["O", "8f", 0.1193, 0.4159, 0.1586], ["O", "8f", 0.1255, 0.2513, 0.6558], ["O", "8f", 0.1433, -0.0079, 0.4498]], "relaxed_in": "r²SCAN+U (U = 1.4 eV on Ti)", "starting_structure": "a measured one from the Crystallography Open Database"}, "values": {"sites": {"Li": {"Vzz_1e21_V_per_m2": -0.151, "asymmetry": 0.08, "isotope": "7Li", "quadrupole_coupling_size_MHz": 0.146, "highest_NQR_line_MHz": 0.073}, "Ti": {"Vzz_1e21_V_per_m2": 8.29, "asymmetry": 0.31, "Vzz_axis": "along b", "isotope": "49Ti", "quadrupole_coupling_size_MHz": 49.5, "highest_NQR_line_MHz": 10.5}, "Si": {"Vzz_1e21_V_per_m2": -2.44, "asymmetry": 0.45}, "O1": {"Vzz_1e21_V_per_m2": 4.71, "asymmetry": 0.55, "isotope": "17O", "quadrupole_coupling_size_MHz": 2.92, "highest_NQR_line_MHz": 0.831}, "O2": {"Vzz_1e21_V_per_m2": 5.41, "asymmetry": 0.03, "isotope": "17O", "quadrupole_coupling_size_MHz": 3.35, "highest_NQR_line_MHz": 1.0}, "O3": {"Vzz_1e21_V_per_m2": 8.76, "asymmetry": 0.02, "isotope": "17O", "quadrupole_coupling_size_MHz": 5.43, "highest_NQR_line_MHz": 1.63}}}, "ground_state": {"method": "r²SCAN+U", "program": "dft", "energy_above_hull_meV_per_atom": 0, "magnetic_order": "ferromagnetic", "kind_of_order_is_decided_in_this_method": false}, "notes_on_the_results": {"notes": ["The remaining notes are on the crystal's structure and ground state.", "The magnetic order is undecided, since the lowest states are too close to rank with confidence.", "The electrons with a U may settle in several states, and this is the lowest that a search found in this cell."]}, "run_times": {"this_property": ["r²SCAN+U single point with electric field gradients (20 atoms, 240 k-points, spin-polarised): 24 s on 16 vCPUs (AMD EPYC)."]}}